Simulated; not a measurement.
{"formula": "PdP2", "space_group": "C2/c", "property": "shifts of the vibrations at Γ with pressure", "method": {"name": "harmonic modes at Γ, from force constants by perturbation theory in r²SCAN, in cells with 2% less and more volume, with the shape and atoms relaxed", "program": "The DFT code, with our own scripts for the modes and their slopes", "known_error": "In our tests on 14 insulators without moments, half of 62 measured slopes, all under 10 cm⁻¹ per GPa, were met within 0.4, and nine in ten within 1.1."}, "notes": ["A Grüneisen parameter is −d ln ν/d ln V, and a slope is that times the frequency over the bulk modulus, both at zero pressure and 0 K.", "In our tests, two codes' Grüneisen parameters differed by up to 0.15 for lines above 170 cm⁻¹, and mostly by up to 0.4 for those from 90 to 150, and none under 90 was compared. For a line near 90 cm⁻¹ that pressure softens fast, they were −5.9 and −4.4.", "Polar modes are taken at their transverse frequencies.", "The cell's angles change too, so the axes' changes needn't add up to the volume's."], "values": {"highest_mode_slope_cm-1_per_GPa": 5.2, "highest_mode_gruneisen_parameter": 1.2, "least_gruneisen_parameter_of_modes_from_50_cm-1": -0.3, "modes": [{"frequency_cm-1": 121, "symmetry": "Au", "allowed_in": "infrared", "gruneisen_parameter": 1.4, "slope_cm-1_per_GPa": 1.6, "kinetic_energy_and_motion": "Pd 98%"}, {"frequency_cm-1": 157, "symmetry": "Bu", "allowed_in": "infrared", "gruneisen_parameter": -0.3, "slope_cm-1_per_GPa": -0.5, "kinetic_energy_and_motion": "Pd 69%, P 31%"}, {"frequency_cm-1": 185, "symmetry": "Au", "allowed_in": "infrared", "gruneisen_parameter": 0.95, "slope_cm-1_per_GPa": 1.6, "kinetic_energy_and_motion": "Pd 95%"}, {"frequency_cm-1": 207, "symmetry": "Bu", "allowed_in": "infrared", "gruneisen_parameter": 0.05, "slope_cm-1_per_GPa": 0.1, "kinetic_energy_and_motion": "Pd 56%, P 44%"}, {"frequency_cm-1": 225, "symmetry": "Bg", "allowed_in": "Raman", "gruneisen_parameter": 0.16, "slope_cm-1_per_GPa": 0.3, "kinetic_energy_and_motion": "P 100%"}, {"frequency_cm-1": 290, "symmetry": "Bu", "allowed_in": "infrared", "gruneisen_parameter": 0.77, "slope_cm-1_per_GPa": 2.1, "kinetic_energy_and_motion": "P 76%, Pd 24%"}, {"frequency_cm-1": 293, "symmetry": "Au", "allowed_in": "infrared", "gruneisen_parameter": 0.72, "slope_cm-1_per_GPa": 2.0, "kinetic_energy_and_motion": "P 76%, Pd 24%"}, {"frequency_cm-1": 344, "symmetry": "Bu", "allowed_in": "infrared", "gruneisen_parameter": 1.43, "slope_cm-1_per_GPa": 4.6, "kinetic_energy_and_motion": "P 76%, Pd 24%; stretches Pd–P"}, {"frequency_cm-1": 357, "symmetry": "Au", "allowed_in": "infrared", "gruneisen_parameter": 1.3, "slope_cm-1_per_GPa": 4.3, "kinetic_energy_and_motion": "P 81%, Pd 19%; stretches Pd–P"}, {"frequency_cm-1": 363, "symmetry": "Ag", "allowed_in": "Raman", "gruneisen_parameter": 1.09, "slope_cm-1_per_GPa": 3.7, "kinetic_energy_and_motion": "P 100%; stretches Pd–P"}, {"frequency_cm-1": 432, "symmetry": "Bg", "allowed_in": "Raman", "gruneisen_parameter": 0.98, "slope_cm-1_per_GPa": 3.9, "kinetic_energy_and_motion": "P 100%; stretches Pd–P"}, {"frequency_cm-1": 436, "symmetry": "Au", "allowed_in": "infrared", "gruneisen_parameter": 1.23, "slope_cm-1_per_GPa": 5.0, "kinetic_energy_and_motion": "P 100%; stretches P–P"}, {"frequency_cm-1": 442, "symmetry": "Ag", "allowed_in": "Raman", "gruneisen_parameter": 1.02, "slope_cm-1_per_GPa": 4.2, "kinetic_energy_and_motion": "P 100%; stretches P–P"}, {"frequency_cm-1": 460, "symmetry": "Ag", "allowed_in": "Raman", "gruneisen_parameter": 1.1, "slope_cm-1_per_GPa": 4.7, "kinetic_energy_and_motion": "P 100%; stretches P–P"}, {"frequency_cm-1": 462, "symmetry": "Bg", "allowed_in": "Raman", "gruneisen_parameter": 1.2, "slope_cm-1_per_GPa": 5.2, "kinetic_energy_and_motion": "P 100%; stretches P–P"}], "bulk_modulus_GPa": 107, "percent_change_of_axes_for_1_percent_of_volume": {"a": 0.6, "b": 0.14, "c": 0.17}}, "structure": {"cell": {"a": 6.894, "b": 5.864, "c": 5.887, "beta": 121.67}, "sites": [["Pd", "4c", 0.25, 0.25, 0], ["P", "8f", 0.1862, 0.1241, 0.334]], "relaxed_in": "r²SCAN", "starting_structure": "a calculated one from the Materials Project"}, "ground_state": {"method": "r²SCAN", "program": "dft", "energy_above_hull_meV_per_atom": 0, "magnetic_order": "none"}, "notes_on_the_results": {"notes": ["A separate calculation of its harmonic spectrum, by frozen waves, found no imaginary mode at its own wavevectors.", "The remaining notes are on the crystal's structure and ground state.", "At its size, the gap in r²SCAN is typically 20 to 40% too narrow, by our tests, and can be under half the real one."]}, "run_times": {"this_property": ["r²SCAN relaxation in a fixed cell, 7 runs (6 atoms, 384 k-points): from 3 s (1 step) to 9 s (3 steps) on 16 vCPUs (AMD EPYC), summing to 44 s.", "r²SCAN DFPT Γ-point phonons with their ground state, 3 runs (6 atoms, 216 k-points): 13 to 23 s each on 16 vCPUs, summing to 50 s.", "Together these used 25 vCPU-minutes."]}}